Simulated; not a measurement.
{"step": "NiCl2* + SiH3* → NiCl* + SiH3Cl*", "face": "NiSi(111)", "about": "Part of a network of reactions for the thermal atomic layer deposition of NiSi on itself. The slab was cut from the crystal at rev-vdW-DF2's lattice (a = 5.156, b = 3.364, c = 5.600 Å), and is 8.2 Å thick, with its lowest 57% of atoms held and Ni and Si outermost. In rev-vdW-DF2 it had the lowest surface energy, by only 1 to 3%, of 39 endings of 9 low-index faces that aren't polar, each in its smallest cell, at chemical potentials midway between those of the film's equilibria with its two neighbouring solids. In rev-vdW-DF2's tests of this slab with Cl, CO and an adatom, a finer k-mesh than the energies' moved an energy of adsorption by up to 0.01 eV (0.8%), a wider cell (where the site was the same) by 0.009 eV (0.7%), and more held layers by 0.03 eV (2.3%), where the percentages are of those energies' mean size.", "method": "Plane-wave PAW DFT in our DFT code. rev-vdW-DF2 made the structures and vibrations, from starts that learned potentials proposed, and r²SCAN+rVV10, optB88-vdW and RPBE are single points on those structures. optB88-vdW is close kin to rev-vdW-DF2, so their agreement shows little, and RPBE has no dispersion, so it binds large fragments too weakly. A star marks what is adsorbed. Each fragment is alone in its cell on a clean face, where a film that grows is crowded and rough. Energies are electronic, with no zero-point energy unless they say so. The slab is Ni42Si48, with its lowest 51 atoms held, in a cell of 1.16 nm² by 25 Å, with a dipole correction. Its k-mesh is 2×2 shifted for structures and 3×3 shifted for energies, which are extrapolated from a Gaussian smearing of 0.2 eV. Each energy had a search for lower electronic states. rev-vdW-DF2's also tested for a magnet, and the other methods have spin only where it found one. Wavenumbers are with the slab held still, so by the reduced mass the stretch of a bond to one of its atoms is too low, by up to about half where that atom is much the lighter. Reactants and products are each at their lowest found, and apart, from runs that aren't among those timed here. For a metal complex that any cycle doses, a whole silane, H2, O2, O3 and N2O, that is only among the forms in which it lands from the gas. Atoms count as bonded within 1.22 times the sum of their covalent radii plus 0.1 Å, and hollows of different stacking aren't told apart.", "search": "The learned potential PET-MAD began 18 scans and 40 guesses with the bonds half made, and refined the lowest, which it also tried at 24 other places. Another learned potential climbed from 32 copies of the lowest tops. DFT tried 2 of the lowest paths, and a lower one may exist. Moves between sites and conformers are taken to be faster than the step. One calculator jumped between all these structures, which is the likely cause of any warning on its trajectory's energy.", "known_errors": ["Against 15 barriers of small molecules on Ru, Rh, Ir and NiAl, derived from measurements (three are those of functionals that match molecular beams, one of them RPBE), the mean absolute error was 0.41 eV (46% of the mean size) in rev-vdW-DF2, 0.50 (55%) in r²SCAN+rVV10, 0.35 (39%) in optB88-vdW and 0.16 (18%) in RPBE. On average rev-vdW-DF2 put the 7 from the gas 0.56 eV (77%) too low, the 5 splittings on the surface 0.29 eV (31%) too low and the 3 recombinations 0.28 eV (22%) too high. In rev-vdW-DF2, 29 differences between them of over 0.2 eV (0.87 on average) were 58% off, and 86% had the right sign. So rev-vdW-DF2 missed our pass mark (0.2 eV and 25%, with differences under 50% off and 85% right in sign). RPBE met it. Trends between faces are barely tested. No measured case had a halogen, a precursor or a large ligand, or was on Mo or a silicide.", "In all 26 whole reactions that were checked against tabulated enthalpies (of metal halides, carbonyls and RuO₄), all four methods put the way from the gaseous precursor to the film too far uphill, by a mean 1.6 to 1.9 eV a molecule (47% to 57% of the mean size). Their spread doesn't show this error, and how it's shared among the steps is unknown.", "A random 162 steps were searched again on PET-MAD alone, about three times as hard and from another seed. In rev-vdW-DF2 its top was over 0.1 eV lower (about 14% of a typical barrier) in 24, and that much higher in 11. Only 10 of the lower ones were converged saddles that lead to the products, and those were at most 0.5 eV lower.", "As a test of the program alone, VASP made r²SCAN+rVV10 single points on the same structures for 1099 steps of smaller fragments without spin. Its barriers differed from our DFT code's by a mean 0.004 eV (0.6% of their mean size), and by at most 0.03."], "outcome": "The top is a saddle that was converged on DFT's forces, with a negative curvature along its mode. DFT relaxations from its two sides gave the structures before and after it. Those could stop at 0.05 eV/Å, so either may be a shelf and no true minimum.", "top_above_the_reactants_eV": {"r²SCAN+rVV10": 0.46, "optB88-vdW": 0.41, "RPBE": 0.44}, "reaction_energy_eV": {"rev-vdW-DF2": 0.58, "r²SCAN+rVV10": 0.74, "optB88-vdW": 0.54, "RPBE": 0.4, "range": "0.34 eV, 60% of their mean size (0.20 eV without RPBE)", "signs": "agree"}, "rates": {"about": "By transition-state theory, at kT/h over the highest in free energy of the top and the two sides, with no tunnelling, diffusion or count of equivalent paths. Where two fragments meet, a constant is per site, and is to be multiplied by both coverages. The adsorbate's atoms vibrate harmonically on a rigid slab, with imaginary modes and those under 50 cm⁻¹ raised to that, which understates the entropy of what is loosely bound.", "°C": [200, 300, 400], "forward": {"rev-vdW-DF2_zero_point_change_to_the_top_eV": -0.05, "rev-vdW-DF2_prefactor_over_the_top_at_300_°C_per_s": "6.4e+11", "log10_rate_constant_per_s": {"rev-vdW-DF2": [7.3, 8.5, 9.1], "r²SCAN+rVV10": [5.6, 7.1, 8.2], "optB88-vdW": [7.7, 8.6, 9.1], "RPBE": [7.6, 8.3, 8.9], "range": [2.1, 1.5, 0.9], "range_without_RPBE": [2.1, 1.5, 0.9]}}, "backward": {"rev-vdW-DF2_zero_point_change_to_the_top_eV": -0.07, "rev-vdW-DF2_prefactor_over_the_top_at_300_°C_per_s": "1.2e+11", "log10_rate_constant_per_s": {"rev-vdW-DF2": [13.0, 13.1, 12.9], "r²SCAN+rVV10": [13.0, 13.1, 13.1], "optB88-vdW": [13.0, 12.8, 12.5], "RPBE": [11.4, 11.3, 11.3], "range": [1.6, 1.8, 1.8], "range_without_RPBE": [0.0, 0.3, 0.6]}}}, "in_rev-vdW-DF2": {"apart": {"NiCl2*": "Ni to 2 Ni and 3 Si; Cl to 1 Ni; Cl to 1 Si", "SiH3*": "Si to 1 Si", "NiCl*": "Ni to 2 Ni and 3 Si; Cl to 1 Si", "SiH3Cl*": "no bond to the slab"}, "along_the_path": {"before": {"eV_against_the_top_on_the_structures_mesh": -0.55, "parting_Ni1–Cl3_Å": 2.24, "forming_Cl3–Si4_Å": 3.38, "bonded": "Ni to 2 Ni and 3 Si; Cl to 1 Si; Cl to 1 Ni; Si to 1 Si"}, "top": {"eV_against_the_top_on_the_structures_mesh": 0.0, "parting_Ni1–Cl3_Å": 2.27, "forming_Cl3–Si4_Å": 2.77, "bonded": "Ni to 2 Ni and 3 Si; Cl to 1 Si; Si to 1 Si; H to 1 Si"}, "after": {"eV_against_the_top_on_the_structures_mesh": -0.48, "parting_Ni1–Cl3_Å": 4.09, "forming_Cl3–Si4_Å": 2.09, "bonded": "Ni to 2 Ni and 3 Si; Cl to 1 Si; Si to 1 Si; H to 1 Si"}}, "at_the_top": {"bonds_to_the_slab_Å": {"Ni1–Si(s)": [2.26, 2.32, 2.59], "Ni1–Ni(s)": [2.63, 2.63], "Cl2–Si(s)": [2.16], "Si4–Si(s)": [2.33], "H5–Si(s)": [1.86]}, "own_bonds_Å": {"Ni1–Cl2": 2.39, "Ni1–Cl3": 2.27, "Si4–H5": 1.67, "Si4–H6": 1.49, "Si4–H7": 1.49}, "bader_charge_e": -1.16, "bader_charges_e": {"Ni1": 0.07, "Cl2": -0.67, "Cl3": -0.56, "Si4": 1.81, "H5": -0.58, "H6": -0.62, "H7": -0.62}, "work_function_eV": {"clean": 4.92, "with_it": 5.11}, "d_band_centre_of_the_bonded_atoms_when_clean_eV": -2.1, "largest_move_of_a_slab_atom_Å": 0.17, "wavenumbers_cm-1": "85i 47 82 90 114 143 153 157 202 245 292 299 383 472 518 785 849 899 1215 2140 2172", "structure_Å": "Ni1 0.00 0.00 0.75; Cl2 1.75 -0.91 2.10; Cl3 -1.16 0.88 2.48; Si4 -3.78 1.67 2.07; H5 -5.31 1.85 1.43; H6 -4.01 0.27 2.54; H7 -3.70 2.66 3.18; Ni(s) 1.39 0.74 -1.37; Si(s) -0.64 1.68 -0.61; Si(s) -0.95 -1.89 -0.22; Ni(s) -2.41 -0.03 -0.30; Si(s) 2.31 -0.91 0.01; Si(s) -3.01 2.25 -0.06; Si(s) -6.17 1.39 -0.16"}}, "notes": ["SiH3Cl* is taken as it lands from the gas, with no full bond from its Si to the slab. A form with one may be much lower, and may be the one in which it lands on another face.", "Past the top further bonds part, to give NiCl* + SiH2Cl* + H*, so the path doesn't end at the equation's products, and any backward rate follows only from detailed balance.", "In rev-vdW-DF2, r²SCAN+rVV10, optB88-vdW the top lies below the reactants or the products, so the barrier is only the rise to the higher of those."], "notes_on_the_results": {"doubts": ["The minimum just before the top, with the reactants side by side, lies 0.15 eV below them apart, so the barrier from there is that much higher."]}, "run_times": ["a search for a fragment's poses with the learned potential PET-MAD (93 atoms): 832 s on 16 vCPUs (AMD EPYC).", "a search for a step's saddles with the learned potential PET-MAD (97 atoms): 1,918 s on 16 vCPUs (AMD EPYC).", "rev-vdW-DF2 search for a saddle and its ends in our DFT code, with the learned potential PET-MAD choosing the steps, 2 runs (97 atoms): 448 to 577 s each on 16 vCPUs (AMD EPYC).", "rev-vdW-DF2 relaxation of a slab in our DFT code (90 atoms): 40 s on 16 vCPUs (AMD EPYC).", "rev-vdW-DF2 single point on a slab in our DFT code, with a search for lower electronic states, 3 runs (90 to 97 atoms): 27 to 425 s each on 16 vCPUs (AMD EPYC).", "r²SCAN+rVV10 single point on a slab in our DFT code, with a search for lower electronic states, 2 runs (90 to 97 atoms): 126 to 161 s each on 16 vCPUs (AMD EPYC).", "optB88-vdW single point on a slab in our DFT code, with a search for lower electronic states, 2 runs (90 to 97 atoms): 44 to 55 s each on 16 vCPUs (AMD EPYC).", "RPBE single point on a slab in our DFT code, with a search for lower electronic states, 2 runs (90 to 97 atoms): 29 to 56 s each on 16 vCPUs (AMD EPYC).", "searches for saddles and their ends with a learned potential, and not DFT (97 atoms): 25 s on one shared H100.", "rev-vdW-DF2 force constants of an adsorbate by finite differences in our DFT code, 2 runs (97 atoms): 313 to 427 s each on 16 vCPUs (AMD EPYC)."]}